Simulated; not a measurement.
{"formula": "C14H18N2O", "space_group": "P-1", "property": "spin–orbit splittings at the band edges", "method": {"name": "r²SCAN with spin–orbit coupling", "program": "dft", "known_error": "In our tests on 11 semiconductors with no atom heavier than tellurium, r²SCAN's split-off energies were typically 5% under the measured ones (in Carrier and Wei, arXiv:cond-mat/0403409), while its gaps are usually too narrow, and its spin splittings have had only one test against measurement (Sakano et al., arXiv:1205.3005)."}, "notes": ["The bands, and so the gap, were made self-consistent with spin–orbit coupling, with no atom moved.", "The crystal has an inversion, which with time reversal keeps every level twofold, so no band's spins are split.", "Coordinates of k are in the reciprocal axes of the conventional cell.", "The remaining notes are on the crystal's structure and ground state.", "In a crystal of molecules, the gap in r²SCAN+rVV10 was typically 35 to 45% narrower than by G₀W₀ in our tests."], "values": {"r²SCAN_gap_without_the_coupling_eV": 2.96, "r²SCAN_gap_with_the_coupling_eV": 2.96, "valence_top_at": "near k = (0.49, −0.55, 0.19)", "conduction_bottom_at": "near k = (0.42, 0.16, −0.13)", "valence_spin_splitting_meV": 0, "valence_spin_splitting_coefficient_α_eV_Å": 0, "conduction_spin_splitting_meV": 0, "conduction_spin_splitting_coefficient_α_eV_Å": 0}, "structure": {"cell": {"a": 4.506, "b": 10.692, "c": 12.555, "alpha": 94.95, "beta": 93.28, "gamma": 103.3}, "sites": [["C", "2i", -0.0085, 0.1827, 0.4005], ["C", "2i", 0.0498, 0.3623, 0.8741], ["C", "2i", 0.0948, 0.7095, 0.035], ["C", "2i", 0.0856, 0.8516, 0.05], ["C", "2i", 0.107, 0.7006, 0.2345], ["C", "2i", 0.0995, 0.8431, 0.2514], ["C", "2i", 0.1958, 0.7401, 0.6477], ["C", "2i", 0.2504, 0.6325, 0.5876], ["C", "2i", 0.2376, 0.9167, 0.1588], ["C", "2i", 0.2687, 0.9043, 0.3574], ["C", "2i", 0.3169, 0.7689, 0.7545], ["C", "2i", 0.4224, 0.5554, 0.6332], ["C", "2i", 0.453, 0.4135, 0.2613], ["C", "2i", 0.506, 0.3062, 0.2011], ["H", "2i", 0.0002, 0.3506, 0.7006], ["H", "2i", 0.0173, 0.3358, 0.0429], ["H", "2i", 0.04, 0.4639, 0.8848], ["H", "2i", 0.1376, 0.1483, 0.7455], ["H", "2i", 0.1536, 0.1406, 0.9565], ["H", "2i", 0.1086, 0.2186, 0.4798], ["H", "2i", 0.157, 0.6103, 0.5046], ["H", "2i", 0.2151, 1.0163, 0.1704], ["H", "2i", 0.1969, 0.9035, -0.0141], ["H", "2i", 0.2937, 0.3624, 0.8764], ["H", "2i", 0.3337, 0.7025, 0.0342], ["H", "2i", 0.2685, 0.8507, 0.8013], ["H", "2i", 0.3463, 0.6938, 0.2399], ["H", "2i", 0.3358, 0.0596, 0.4725], ["H", "2i", 0.3135, 0.472, 0.2265], ["H", "2i", 0.4098, 0.2816, 0.1189], ["H", "2i", 0.4833, 0.9198, 0.1619], ["H", "2i", 0.4612, 0.4711, 0.5867], ["O", "2i", 0.4545, 0.8555, 0.4056], ["N", "2i", 0.0223, 0.0771, 0.3503], ["N", "2i", 0.2138, 0.0163, 0.401]], "relaxed_in": "r²SCAN+rVV10", "starting_structure": "a measured one from the Crystallography Open Database"}, "ground_state": {"method": "r²SCAN+rVV10", "program": "dft", "energy_above_hull_meV_per_atom": 147, "magnetic_order": "none"}, "notes_on_the_results": {"notes": ["Without the coupling, neither edge is a threefold level that lies clear of the other bands, so no split-off energy is given.", "The remaining notes are on the crystal's structure and ground state.", "Its volume ends 8% smaller than in the measured structure from which it began. The calculation leaves out thermal and zero-point expansion."]}, "run_times": {"this_property": ["r²SCAN single point, 2 runs (70 atoms): 11 s (20 k-points) and 13 s (81 k-points) on 16 vCPUs.", "r²SCAN single point with band energies, 3 runs (70 atoms, 20 k-points): from 16 s (bands at 102 k-points) to 31 s (bands at 60 k-points) on 16 vCPUs, summing to 72 s.", "r²SCAN+SOC single point with band energies (70 atoms, 20 k-points, with a search for the band edges over many further k-points): 55 s on 16 vCPUs (Intel Xeon).", "Together these used 40 vCPU-minutes."]}}